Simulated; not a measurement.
{"material": "amorphous ZrO₂", "defect": "Fe in place of Zr", "method": "These results are calculated by density functional theory, in the hybrid HSE06 unless a key names another functional. The film is modelled by 6 periodic cells, with no surface, which were chosen from 12 for a low energy and a wide gap. First the learned potential PET-MAD-S 1.6 quenched them from the melt at about 70 K/ps, with springs to keep hot anions from pairing. r²SCAN then aged each by keeping whichever of over 100 local disturbances lowered it, and r²SCAN+rVV10 relaxed it to zero stress. Plain r²SCAN then relaxed its atoms once more. Each site is a random Zr atom of a cell. The film only relaxes about the defect, and isn't melted or annealed with it, so an impurity that was there during growth may be bonded otherwise. Our plane-wave PAW DFT code relaxed each charge at fixed volume and spin, first in r²SCAN (500 eV) from distorted starts and from the neighbouring charges' structures, and then in HSE06 (450 eV) from the best of those, and at some sites also from the bond that two holes make in the cell with nothing added, at Γ. Spin–orbit coupling and zero-point motion are left out. Charged cells have Kumagai and Oba's correction, and vertical levels that of Gake et al., both in our own code, with the film's dielectric constants from perturbation theory in r²SCAN, at Γ in one to three of its cells. A carrier that is trapped away from the defect gets a point charge of its own, even in a neutral cell. Where such a neutral has one pair and no spin, the defect's point charge is shifted by the dipole of the ions' moves. With a distant carrier the correction is rough, and can be off by more than the error stated below.", "known_error": "In our tests, mostly on vacancies, H and main-group guests in oxides and nitrides, a site's thermodynamic level in HSE06 moved by 0.05 eV in VASP at the same structures (root mean square), by 0.2 in a cell four times as large, and by 0.2 with 60% more starts, which moved a mean of six sites by 0.1. Most hardly moved, and a few by 1 eV or more. Those starts moved HSE06's vertical levels by 0.4 eV, and formation energies in both HSE06 and r²SCAN by 0.2, apart from two sites in Si₃N₄. Where we compared them, HSE06's gaps of such cells lay from about 1.5 eV under measured ones (SiO₂ and AlN) to about 1 over (Nb₂O₅), so whether a level near an edge is in a real film's gap isn't settled.", "check_against_measurements": "In HSE06, eleven vertical levels in amorphous oxides were 0.9 eV from measured absorption, photoemission and detrapping energies (root mean square), which misses our bar of 0.6, though an absorption also has the attraction that these leave out. The error in a change was 1.2 eV, against 2.1 for predicting none. HSE06's thermodynamic levels in two silicate glasses failed against redox potentials in melts: under 80% of pairs were in order, and changes were worse than predicting none. A melt compensates each charge and these cells don't, and the errors follow the defect's charge, by about 1 eV for each unit.", "definitions": "A level is the Fermi level at which two relaxed charges are equal in energy, whatever barrier lies between them. A vertical level keeps the atoms of its first charge, and has no attraction between electron and hole. Each method's edges are its own highest filled and lowest empty levels of the same cell with nothing added. They can be tail states, and they and the film's own traps can lie on the miscoordinated atoms that a fast quench leaves. U is the level at which a charge gains an electron less that at which it loses one. It is given only at sites where every carrier is on or beside the defect, and the spin on the Fe changes in both steps with no bond between anions made or broken, so its mean needn't be the difference of the mean levels. A carrier counts as spread if under about half of it lies in a sphere of 15 atoms' volume. So small a cell can't hold a shallow, hydrogen-like state. A state with no unpaired electron is spin-restricted. Each method has its own state of each charge, which is the lowest that it found before any correction, except that one with a spread carrier has to be 0.7 eV lower to count, and one with a carrier trapped elsewhere 0.5 eV. Charges that weren't tried can be lower, as the film itself can trap further carriers. A bond is any contact within 0.45 Å of the covalent radii's sum that no third atom bridges at over 80°. But two cations, or two anions, that have two N or O neighbours in common count as bonded only if they share a filled orbital near the gap. Formation energies have the Fermi level at the method's own valence edge, and exchange atoms with bcc Fe and ω-Zr. They leave out what the glass itself gained, where undoing the defect shows a gain. If the Fe held all the change, its formal valence would be the charge plus 4.", "charges_tried": ["+1", "0", "−1", "−2", "−3"], "sites": 6, "levels": [{"charges": "+1/0", "above_valence_edge_in_hse06_ev": null, "below_conduction_edge_in_hse06_ev": null, "above_valence_edge_by_site_in_hse06_ev": [2.38, null, null, 1.95, 2.04, 1.77], "above_valence_edge_where_all_carriers_are_on_or_beside_the_defect_in_hse06_ev": null, "above_valence_edge_in_r2scan_ev": null, "notes_on_hse06": ["At 2 of the 6 sites a carrier lies mainly on the film's atoms beyond the defect's first neighbours at charge +1, in a trap that the film has anyway or that the defect made.", "At 2 of the 6 sites there is no value, as at charge +1 two holes may do better in the bond that they make in the cell with nothing added, which the search didn't settle."]}, {"charges": "0/−1", "above_valence_edge_in_hse06_ev": {"mean": 1.05, "standard_deviation": 0.28, "sites": 6}, "below_conduction_edge_in_hse06_ev": {"mean": 4.16, "standard_deviation": 0.37, "sites": 6}, "above_valence_edge_by_site_in_hse06_ev": [1.02, 0.91, 1.53, 1.16, 0.68, 1.01], "above_valence_edge_in_r2scan_ev": {"mean": 0.97, "standard_deviation": 0.27, "sites": 6}}, {"charges": "−1/−2", "above_valence_edge_in_hse06_ev": {"mean": 3.34, "standard_deviation": 0.27, "sites": 6}, "below_conduction_edge_in_hse06_ev": {"mean": 1.87, "standard_deviation": 0.36, "sites": 6}, "above_valence_edge_by_site_in_hse06_ev": [3.22, 3.25, 3.84, 3.42, 3.08, 3.21], "above_valence_edge_in_r2scan_ev": {"mean": 2.83, "standard_deviation": 0.18, "sites": 6}}, {"charges": "−2/−3", "above_valence_edge_in_hse06_ev": {"mean": 4.98, "standard_deviation": 0.21, "sites": 6}, "below_conduction_edge_in_hse06_ev": {"mean": 0.23, "standard_deviation": 0.19, "sites": 6}, "above_valence_edge_by_site_in_hse06_ev": [5.2, 4.9, 5.11, 4.72, 5.17, 4.78], "above_valence_edge_where_all_carriers_are_on_or_beside_the_defect_in_hse06_ev": {"mean": 5.16, "standard_deviation": 0.05, "sites": 3}, "above_valence_edge_in_r2scan_ev": {"mean": 4.11, "standard_deviation": 0.2, "sites": 6}, "notes_on_hse06": ["At 3 of the 6 sites a carrier lies mainly on the film's atoms beyond the defect's first neighbours at charge −3, in a trap that the film has anyway or that the defect made."]}, {"charges": "+1/−1", "above_valence_edge_in_hse06_ev": null, "below_conduction_edge_in_hse06_ev": null, "above_valence_edge_by_site_in_hse06_ev": [1.7, null, null, 1.55, 1.36, 1.39], "above_valence_edge_where_all_carriers_are_on_or_beside_the_defect_in_hse06_ev": null, "above_valence_edge_in_r2scan_ev": null, "notes_on_hse06": ["At 2 of the 6 sites a carrier lies mainly on the film's atoms beyond the defect's first neighbours at charge +1, in a trap that the film has anyway or that the defect made.", "At 2 of the 6 sites there is no value, as at charge +1 two holes may do better in the bond that they make in the cell with nothing added, which the search didn't settle."]}], "vertical_levels": [{"from_charge": "+1", "to_charge": "0", "above_valence_edge_in_hse06_ev": null, "below_conduction_edge_in_hse06_ev": null, "above_valence_edge_by_site_in_hse06_ev": [null, null, null, 4.12, null, 4.05], "notes_on_hse06": ["At 4 of the 6 sites there is no value, as a carrier lay away from the defect, the orbital nearest the gap wasn't the defect's, the changed state wasn't found on it, a calculation failed, or a relaxed state is in doubt. Any mean leaves such sites out."]}, {"from_charge": "0", "to_charge": "+1", "above_valence_edge_in_hse06_ev": {"mean": -0.15, "standard_deviation": 0.23, "sites": 2}, "below_conduction_edge_in_hse06_ev": {"mean": 5.21, "standard_deviation": 0.11, "sites": 2}, "above_valence_edge_by_site_in_hse06_ev": [null, null, 0.01, -0.31, null, null], "notes_on_hse06": ["At 4 of the 6 sites there is no value, as a carrier lay away from the defect, the orbital nearest the gap wasn't the defect's, the changed state wasn't found on it, a calculation failed, or a relaxed state is in doubt. Any mean leaves such sites out.", "At 1 of the 6 sites it lies within the valence band."]}, {"from_charge": "0", "to_charge": "−1", "above_valence_edge_in_hse06_ev": {"mean": 2.38, "standard_deviation": 0.27, "sites": 6}, "below_conduction_edge_in_hse06_ev": {"mean": 2.83, "standard_deviation": 0.36, "sites": 6}, "above_valence_edge_by_site_in_hse06_ev": [2.28, 2.17, 2.9, 2.43, 2.17, 2.34]}, {"from_charge": "−1", "to_charge": "0", "above_valence_edge_in_hse06_ev": {"mean": 0.17, "standard_deviation": 0.17, "sites": 4}, "below_conduction_edge_in_hse06_ev": {"mean": 5.02, "standard_deviation": 0.3, "sites": 4}, "above_valence_edge_by_site_in_hse06_ev": [0.08, 0.0, 0.4, 0.21, null, null], "notes_on_hse06": ["At 2 of the 6 sites there is no value, as a carrier lay away from the defect, the orbital nearest the gap wasn't the defect's, the changed state wasn't found on it, or a calculation failed. Any mean leaves such sites out."]}, {"from_charge": "−1", "to_charge": "−2", "above_valence_edge_in_hse06_ev": {"mean": 4.39, "standard_deviation": 0.21, "sites": 6}, "below_conduction_edge_in_hse06_ev": {"mean": 0.82, "standard_deviation": 0.29, "sites": 6}, "above_valence_edge_by_site_in_hse06_ev": [4.43, 4.32, 4.76, 4.42, 4.18, 4.2]}, {"from_charge": "−2", "to_charge": "−1", "above_valence_edge_in_hse06_ev": {"mean": 2.26, "standard_deviation": 0.33, "sites": 6}, "below_conduction_edge_in_hse06_ev": {"mean": 2.95, "standard_deviation": 0.41, "sites": 6}, "above_valence_edge_by_site_in_hse06_ev": [2.01, 2.19, 2.85, 2.38, 1.93, 2.21]}, {"from_charge": "−3", "to_charge": "−2", "above_valence_edge_in_hse06_ev": {"mean": 3.96, "standard_deviation": 0.39, "sites": 3}, "below_conduction_edge_in_hse06_ev": {"mean": 1.27, "standard_deviation": 0.39, "sites": 3}, "above_valence_edge_by_site_in_hse06_ev": [4.32, null, 4.0, null, 3.55, null], "notes_on_hse06": ["At 3 of the 6 sites there is no value, as a carrier lay away from the defect, the orbital nearest the gap wasn't the defect's, the changed state wasn't found on it, or a calculation failed. Any mean leaves such sites out."]}], "u_by_charge_in_hse06_ev": {"−1": {"mean": 2.28, "standard_deviation": 0.08, "sites": 6}, "−2": {"mean": 1.78, "standard_deviation": 0.45, "sites": 3}}, "states_in_hse06": [{"charge": "+1", "sites_by_where_its_carriers_lie": null, "sites_where_it_is_the_lowest_of_the_charges_tried_somewhere_in_the_gap": 4, "sites_where_the_lowest_charge_is_unknown_as_one_has_no_energy": 2, "sites_by_unpaired_electrons": null, "sites_by_element_with_most_spin": null, "sites_with_a_new_bond_between_anions": null, "spin_on_the_added_Fe_where_the_state_has_unpaired_electrons": null, "bonds_of_the_added_Fe": null, "formation_energy_in_r2scan_ev": null}, {"charge": "0", "sites_by_where_its_carriers_lie": {"on or beside the defect": 6}, "sites_where_it_is_the_lowest_of_the_charges_tried_somewhere_in_the_gap": 0, "sites_where_the_lowest_charge_is_unknown_as_one_has_no_energy": 2, "sites_by_unpaired_electrons": {"4": 6}, "sites_by_element_with_most_spin": {"Fe": 6}, "spin_on_the_added_Fe_where_the_state_has_unpaired_electrons": {"mean": 3.52, "standard_deviation": 0.07, "sites": 6}, "bonds_of_the_added_Fe": {"O": {"mean_number": 4.8, "mean_length_angstrom": 1.88}}, "formation_energy_in_r2scan_ev": {"mean": 7.57, "standard_deviation": 0.33, "sites": 6}}, {"charge": "−1", "sites_by_where_its_carriers_lie": {"on or beside the defect": 6}, "sites_where_it_is_the_lowest_of_the_charges_tried_somewhere_in_the_gap": 4, "sites_where_the_lowest_charge_is_unknown_as_one_has_no_energy": 2, "sites_by_unpaired_electrons": {"5": 6}, "sites_by_element_with_most_spin": {"Fe": 6}, "spin_on_the_added_Fe_where_the_state_has_unpaired_electrons": {"mean": 4.27, "standard_deviation": 0.02, "sites": 6}, "bonds_of_the_added_Fe": {"O": {"mean_number": 5.0, "mean_length_angstrom": 2.0}}, "formation_energy_in_r2scan_ev": {"mean": 8.54, "standard_deviation": 0.32, "sites": 6}}, {"charge": "−2", "sites_by_where_its_carriers_lie": {"on or beside the defect": 6}, "sites_where_it_is_the_lowest_of_the_charges_tried_somewhere_in_the_gap": 4, "sites_where_the_lowest_charge_is_unknown_as_one_has_no_energy": 2, "sites_by_unpaired_electrons": {"4": 6}, "sites_by_element_with_most_spin": {"Fe": 6}, "spin_on_the_added_Fe_where_the_state_has_unpaired_electrons": {"mean": 3.7, "standard_deviation": 0.02, "sites": 6}, "bonds_of_the_added_Fe": {"O": {"mean_number": 4.8, "mean_length_angstrom": 2.1}}, "formation_energy_in_r2scan_ev": {"mean": 11.37, "standard_deviation": 0.42, "sites": 6}}, {"charge": "−3", "sites_by_where_its_carriers_lie": {"on or beside the defect": 3, "some trapped elsewhere in the film": 3}, "sites_where_it_is_the_lowest_of_the_charges_tried_somewhere_in_the_gap": 4, "sites_where_the_lowest_charge_is_unknown_as_one_has_no_energy": 2, "sites_by_unpaired_electrons": {"3": 5, "5": 1}, "sites_by_element_with_most_spin": {"Fe": 6}, "the_guests_spin_and_bonds_are_of": "the 3 of these sites with no carrier elsewhere", "spin_on_the_added_Fe_where_the_state_has_unpaired_electrons": {"mean": 3.29, "standard_deviation": 0.07, "sites": 3}, "bonds_of_the_added_Fe": {"O": {"mean_number": 4.0, "mean_length_angstrom": 2.06}}, "formation_energy_in_r2scan_ev": {"mean": 15.48, "standard_deviation": 0.54, "sites": 6}}], "film": {"cells": 6, "atoms_in_a_cell": {"O": 72, "Zr": 36}, "atoms_of_all_its_cells_by_number_of_bonds_in_r2scan": {"O": {"2": 12, "3": 262, "4": 156, "5": 2}, "Zr": {"5": 6, "6": 79, "7": 109, "8": 21, "9": 1}}, "density_in_r2scan_rvv10_g_per_cm3": 5.51, "static_dielectric_constant_in_r2scan": 21.55, "electronic_dielectric_constant_in_r2scan": 4.72, "gap_in_hse06_ev": 5.21, "gap_in_r2scan_ev": 4.05, "cells_found_to_trap_one_hole_stably_with_nothing_added_in_hse06": "6 of 6", "level_of_that_hole_above_valence_edge_in_hse06_ev": {"mean": 0.97, "standard_deviation": 0.06, "sites": 6}, "cells_found_to_trap_one_electron_stably_with_nothing_added_in_hse06": "6 of 6", "level_of_that_electron_above_valence_edge_in_hse06_ev": {"mean": 4.61, "standard_deviation": 0.12, "sites": 6}}, "run_times": ["a batch of r²SCAN relaxations in our DFT code, 121 runs (108 atoms): 10 to 643 s each on 16 vCPUs (AMD EPYC).", "a batch of HSE06 relaxations in our DFT code, 49 runs (108 atoms): 42 to 2,424 s each on 16 vCPUs (AMD EPYC).", "a batch of HSE06 single points in our DFT code, 6 runs (108 atoms): 311 to 699 s each on 16 vCPUs (AMD EPYC).", "a further HSE06 relaxation in our DFT code, 5 runs (108 atoms): 197 to 913 s each on 16 vCPUs (Intel Xeon).", "a further r²SCAN relaxation in our DFT code, 4 runs (108 atoms): 34 to 177 s each on 16 vCPUs (Intel Xeon).", "a further HSE06 relaxation in our DFT code, 2 runs (108 atoms): 801 to 847 s each on 8 vCPUs (Intel Xeon).", "a further r²SCAN relaxation in our DFT code, 2 runs (108 atoms): 105 to 108 s each on 8 vCPUs (Intel Xeon).", "a further HSE06 single point in our DFT code (108 atoms): 338 s on 16 vCPUs (Intel Xeon)."]}